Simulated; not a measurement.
{"formula": "YNiIr2Al4", "space_group": "R-3m", "property": "electric field gradients and quadrupole couplings", "method": {"name": "r²SCAN", "program": "dft", "known_error": "In our tests on 74 crystals, 83 quadrupole couplings of various elements lay typically 10% from the measured ones, and within 25% four times in five, though small ones can be far off."}, "notes": ["Spin–orbit coupling is left out, which can move the gradients at and beside Ir. In our tests it moved some heavy elements' by next to nothing, and Bi's in Bi₂Se₃ by over half."], "caution": "Some of these results are doubtful; see the notes after them.", "values": {"sites": null}, "structure": {"cell": {"a": 4.167, "c": 25.672}, "sites": [["Y", "3a", 0, 0, 0], ["Ni", "3b", 0, 0, 0.5], ["Ir", "6c", 0, 0, 0.2332], ["Al", "6c", 0, 0, 0.1338], ["Al", "6c", 0, 0, 0.4058]], "relaxed_in": "r²SCAN", "starting_structure": "a calculated one from the Alexandria database"}, "ground_state": {"method": "r²SCAN", "program": "dft", "energy_above_hull_meV_per_atom": 98, "magnetic_order": "none"}, "notes_on_the_results": {"notes": ["The gradients are for atoms at rest. Vzz is the tensor's principal value of largest size, in 10²¹ V/m², and η its asymmetry. C_Q is the size of eQVzz/h, for ¹⁹¹Ir, which has spin 3/2 and Q = +816 mb (Stone, IAEA, INDC(NDS)-0833, 2021). A site's number counts its element's sites in the structure's order. None is given as a value, since a gradient at Ir didn't settle.", "The gradient at Ir didn't settle, since its Vzz of about +0.01 changes by 0.18 on a coarser mesh of k-points.", "Vzz at other sites: Y −0.46, Ni +1.37, Al1 +0.62, Al2 +0.29.", "At another element's site that isn't called unsure, a coarser mesh of k-points may change the gradient by up to a quarter, or by 0.04 × 10²¹ V/m² where it is small."]}, "run_times": {"this_property": ["r²SCAN single point with electric field gradients (8 atoms, 3,200 k-points, 800 eV cutoff): 71 s on 16 vCPUs (Intel Xeon).", "r²SCAN single point with electric field gradients (8 atoms, 1,350 k-points, 800 eV cutoff): 70 s on 4 vCPUs (Intel Xeon).", "Together these used 24 vCPU-minutes."]}}